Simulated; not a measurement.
{"formula": "Ga2SnBi2", "space_group": "I4/mmm", "property": "optical response and colour of a metal", "method": {"name": "r²SCAN+rVV10", "program": "dft", "known_error": "In our tests on 21 metals, its reflectance near 633 nm missed the measured one by 4 percentage points in the median, but by 19 to 28 in copper, TiN and AuAl₂, and in an earlier test by 38 in VN."}, "notes": ["The spectrum is that of independent particles, without local fields or spin–orbit coupling. The free electrons' damping isn't calculated, but taken as 0.1 eV. The transitions between bands are smeared by 0.1 eV, and their lifetimes, which would smooth peaks and dips, are left out.", "A reflectance is a flat surface's at normal incidence, and the colour is that of its mirror reflection in daylight. They and ε are means over polarisations. The film is free-standing and has that mean ε, and the sunlight is AM1.5G. The sphere is far smaller than the wavelength, and a value for a range is a mean over photon energy. The dip is the lowest clear local minimum from 390 to 750 nm, and its place is only rough.", "The lowest plasmon is taken as the first energy at which ε₁ rises through zero with an ε₂ under 2, or under 5 if that zero is sharp. The strongest peak of energy loss can lie far higher. Over 8 eV ε₁ often grazes zero, so the plasmon can be many eV wide, and another zero could have counted. Its energy hasn't been tested against measurement."], "values": {"unscreened_plasma_energy_of_free_electrons_eV": 7.77, "least_unscreened_plasma_energy_over_polarisations_eV": 7.34, "polarisation_of_plasmon_and_onset": "none, as they are those of the mean ε", "lowest_plasmon_eV": 14.1, "interband_onset_eV": null, "reflectance_percent": {"450 nm": 76, "550 nm": 83, "633 nm": 83, "650 nm": 83}, "permittivity_at_633_nm": {"ε1": -39, "ε2": 29}, "dip_in_reflectance": {"wavelength_nm": 460, "reflectance_percent": 76}, "interband_ε2": {"0.5 eV": 105, "0.75 eV": 89, "1 eV": 65, "1.25 eV": 62, "1.5 eV": 67, "2 eV": 27, "3 eV": 13, "5 eV": 2.7}, "plasmonic_quality_−ε1/ε2_at_633_nm": 1.3, "colour_CIELAB": {"L*": 93, "a*": 0, "b*": 4, "C*": 4}, "sunlight_absorbed_by_an_opaque_piece_percent": 18, "daylight_through_a_10_nm_film_percent": 12, "width_of_hyperbolic_range_eV": 0.0, "absorption_of_a_small_sphere_in_water_um2_per_um3": {"400 to 700 nm": 6.6, "700 to 1350 nm": 1.6}, "mean_interband_ε2_from_800_to_2500_nm": 76}, "structure": {"cell": {"a": 3.86, "c": 17.281}, "sites": [["Ga", "4d", 0, 0.5, 0.25], ["Sn", "2a", 0, 0, 0], ["Bi", "4e", 0, 0, 0.3949]], "relaxed_in": "r²SCAN+rVV10", "starting_structure": "a calculated one from the Alexandria database"}, "ground_state": {"method": "r²SCAN+rVV10", "program": "dft", "energy_above_hull_meV_per_atom": 176, "magnetic_order": "none"}, "notes_on_the_results": {"notes": ["The free electrons' plasma energy is 7.77 eV (8.0 across c and 7.3 along c). With the transitions between bands, the lowest plasmon lies at 14.10 eV, where the mean ε₁ rises through zero and ε₂, with the free electrons' part, is 0.34.", "The mean ε₂ of the transitions between bands is already over 1 at 0.3 eV, the lowest energy that is looked at, so no onset is given. A clear window, in which it stays under 1 just above the plasmon, is looked for only where the plasmon lies under 5 eV.", "At 633 nm, depending on the polarisation, it reflects 83% across c and 85% along c, a contrast of 2 points.", "The absorption of a small sphere of it in water has no strong, clear peak between 0.5 and 5 eV, but rises to 65 μm² per μm³ by 5 eV. The sphere's plasmon needs ε₁ near −3.5 and a small ε₂."]}, "run_times": {"this_property": ["r²SCAN+rVV10 single point with independent-particle optics (5 atoms, 512 k-points, 37 empty bands): 4.2 min on 4 vCPUs (AMD EPYC)."]}}